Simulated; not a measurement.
{"title": "Selective deposition: a molecule's loss from a full layer of BuPO₃H₂ [butylphosphonic acid] on methylated amorphous SiO₂ (a model of SiOCH), with 2.8 Si–CH₃ and 1.4 OH per nm², by H₂O [water]", "notation": "A star marks what is bound to the surface. Where an atom or a bond is called the face's, it may be the layer's.", "scope": "Only a few sorts of loss were searched, and “the by-product” is whatever leaves the layer. No other isomer of what leaves was searched.", "series": [{"series": "Selective deposition: a molecule's loss from a layer of BuPO₃H₂ [butylphosphonic acid] on each surface, by H₂O [water]", "what_changes": "the surface"}, {"series": "Selective deposition: a molecule's loss from a layer of each inhibitor on methylated amorphous SiO₂ (a model of SiOCH), with 2.8 Si–CH₃ and 1.4 OH per nm², by H₂O [water]", "what_changes": "the inhibitor"}, {"series": "Selective deposition: a molecule's loss from a layer of BuPO₃H₂ [butylphosphonic acid] on methylated amorphous SiO₂ (a model of SiOCH), with 2.8 Si–CH₃ and 1.4 OH per nm², by each co-reactant", "what_changes": "the co-reactant"}], "method": {"slab": "The slab was cut from a glass that the learned potential PET-MAD-S 1.6 quenched from the melt, and that r²SCAN+rVV10 relaxed to zero stress. Its lower part is held, and the cut bonds there are capped with H or OH. That potential chose which silanols to condense, and CH₃ then took the place of four of the six OH that were left. One OH lies in the open, and the other is sheltered, on a Si that also bears a CH₃. r²SCAN+rVV10 relaxed that, and found none of a learned potential's annealed forms lower. It carries a layer of PC₄H₁₀O₃ from BuPO₃H₂, held by O–Si bonds, in place of some of the face's OH (BuPO₃H₂ + OH* → PC₄H₁₀O₃* + H₂O), with 1 in the cell, or 0.7 per nm². Learned potentials proposed that packing, and it's full by our own criterion. For each sort of loss up to three molecules were tried, from the half that the potential finds better held (or the nearest pairs, for a disulfide), and the easiest is given. A weaker one may go sooner, and the last ones later. For this record DFT relaxed all but the 34 held atoms of the slab's 125 (Si₂₉PC₈H₂₉O₅₈), in a periodic cell of 12.05 by 12.04 Å at 91° (1.45 nm²) that is 27.5 Å high.", "dft": "Plane-wave PAW DFT, with a cutoff of 540 eV (around which the plane waves fade out), the Γ point alone, Gaussian smearing of 0.01 eV and a dipole correction. Each gas is one molecule in a box, at the same cutoff. Structures were converged on r²SCAN+rVV10's own forces, to 0.03 eV/Å unless a doubt says otherwise, by our optimiser, in which a learned potential only chooses the next point. Each energy is then a single point with a search for lower electronic states, magnetic ones included. The values in HSE06-D3(BJ), optB88-vdW, rev-vdW-DF2 and ωB97M-V are such single points on r²SCAN+rVV10's structures, and not those methods' own minima or saddles.", "search_for_poses": "The bound state is the lowest unreacted one that the searches for reactions met, so only places near the reacting sites were tried.", "search_for_reactions": "The sorts of reaction were chosen by rule, from the molecule's groups and the face's sites. Each was searched with the potential PET-MAD (PET-MAD-S 1.6, learned from r²SCAN without spin), with D3(BJ) added, from many docked starts at a few sites of each kind, by climbing from half-made bonds and by driving them. DFT followed the likeliest paths of the likeliest sorts, going by their tops and by how firmly their products are held. A product is its own path's, and a lower one may lie at another site. A saddle has a negative curvature in DFT, and was followed down on both sides. No barrier was searched for between the gas, the bound state and a path's own start. A lower path, or another reaction altogether, may exist.", "warnings": "The optimiser's points go through the program's interface for dynamics, which can warn of a trajectory's energy whenever the search jumps to an unrelated structure. A real change of electronic state at a given structure shows against its single point, and is then listed as a doubt.", "states": "All of these are r²SCAN+rVV10's, unless a key names another method. An atom's number is its place in the cell, and a bonded neighbour is any atom within about 1.3 times the sum of the covalent radii, which at a saddle can be a mere contact. Energies count from the surface before the step, with any arriving gas far away. An imaginary wavenumber is from DFT's curvature along a direction that the optimiser's model gave, so its size is a lower limit. A slab's gap and edges are those of the whole thin slab at its k-points, surface states and underside included, so they aren't the material's own. Where a molecule has no bound empty level, its LUMO is a state of its box. The dipole is the whole cell's, and is positive where its positive end is on top. Lists of vibrations hold the other atoms still, and so can give a smaller imaginary one. Positions are those of the molecule and the atoms that hold it, with the vacuum along +z."}, "known_errors": ["This method's transition states missed our check against measurements: r²SCAN+rVV10 put 18 of 19, mostly of small molecules on silicon and metals, lower against the gas than experiments do, and was off by 0.38 eV on average (76% of their mean size, or 3.7 decades in a rate at 250 °C), and rev-vdW-DF2 by 0.30 eV (59%). A second check judged r²SCAN+rVV10's mean errors by pass marks that we fixed beforehand. Its measurements are mostly of small molecules, and its desorptions mostly of weakly bound ones, near 200 K. The 55 free-energy barriers to desorption from metals were 22% off, mostly too high, which passes, but is no better than guessing one value for all (rev-vdW-DF2 was 30% off, mostly too low, and misses). Without Au and Ag r²SCAN+rVV10's error is 32%, which would miss. The 31 on bare oxides and graphite were 18% off, which passes (rev-vdW-DF2 was 29% off, and misses). The 20 prefactors of desorption were 1.5 decades off, mostly too high, which only just passes, but is no better than guessing one value for all. The 16 free-energy barriers to a first reaction on metals were 26% off, mostly too low, which misses (rev-vdW-DF2 was 26% off, mostly too low, and misses). The 14 free-energy barriers to a layer's decomposition on metals were 51% off, mostly too high, which misses, and is no better than guessing one value for all (rev-vdW-DF2 was 50% off, and misses). The worst was four times too high, in a perfect layer that left its fragments no free site, and 3 more layers gave no value. The 10 chances that a precursor reacts at a collision were 4.2 decades off, too high in 8, which misses, and is no better than guessing one value for all (rev-vdW-DF2 was 4.0 decades off, too high in 8, and misses). About half of those references are our estimates from the dose that saturates a face, whereas the calculation is for its best site. The 12 chances that H₂ or CH₄ reacts at a collision with a metal were 1.6 decades off, too high in 12, which passes (rev-vdW-DF2 was 1.0 decades off, too high in 10, and passes). The 43 full layers' densities were 27% off, which misses. On metals the outcome was right for 42 of 43 molecules that react on heating, and 18 of 27 that leave whole, which misses. Another 5 of its slowest cases hadn't ended. No rate was checked for a precursor of Mo, Ru or Hf, on a native oxide, or for any precursor on a layer.", "Outside the rates, energies are electronic ones, extrapolated to no smearing, with no zero-point, thermal or entropy terms and no spin–orbit coupling. They hold for this slab and coverage, and the slab's size wasn't varied for this case.", "The layer is one small, perfect patch, and its neighbours' rearranging adds noise to every energy. A molecule beside a gap, a step or an earlier loss may go much sooner. One that has made further bonds to the face or to its neighbours, which this layer leaves out, may go much later.", "These are calculated steps on ideal slabs, and no forecast of whether or where a film grows, even where the methods agree. A rule that we built on such steps called 22 of 50 published cases of selective deposition rightly (44%), where always saying “no selectivity” gets 25.", "The SiOCH slab may not be in its lowest form. "], "doubts": ["This is one patch of 1.5 nm² of one glass, whose sites differ from each other and from other patches'. It has strained small rings, and hollows about 5 Å deep. Its methyls are all on top, where a real low-k film also has them inside, and often pores."], "binding": {"value": {"quantity": "adsorption energy, which is negative where it binds. With its sign turned it's the barrier to desorption, if none lies in the way of adsorption"}, "held_by": "1 hydrogen bond between its O and the face's H and 2 hydrogen bonds between its H and the face's O", "shortest_distances_Å": {"its O to the face's H": 1.61, "its H to the face's O": 2.15}, "states": {"the surface alone": {"bonded_neighbours_Å": {"O77": "Si69 1.61, Si74 1.62", "H125": "O115 0.97"}, "bader_charges_e": {"O77": -1.68, "H125": 0.63}, "gap_eV": {"r²SCAN+rVV10": 5.96, "HSE06-D3(BJ)": 6.92}, "band_edges_from_the_vacuum_eV": {"r²SCAN+rVV10": {"highest_filled": -7.03, "lowest_empty": -1.07}, "HSE06-D3(BJ)": {"highest_filled": -7.78, "lowest_empty": -0.86}}, "dipole_e_Å": 0.14}, "the free molecule": {"bonded_neighbours_Å": {"O126": "H127 0.96, H128 0.96", "H128": "O126 0.96"}, "bader_charges_e": {"O126": -1.13, "H128": 0.57}, "homo_lumo_gap_eV": {"r²SCAN+rVV10": 7.22, "HSE06-D3(BJ)": 7.97}}, "the bound molecule": {"bonded_neighbours_Å": {"O77": "Si69 1.62, Si74 1.63", "H125": "O115 1.01", "O126": "H128 0.97, H127 0.97", "H128": "O126 0.97"}, "bader_charges_e": {"O77": -1.68, "H125": 0.66, "O126": -1.19, "H128": 0.61, "sum over the atoms from the gas": 0.03}, "gap_eV": {"r²SCAN+rVV10": 5.5, "HSE06-D3(BJ)": 6.48}, "dipole_e_Å": -0.2}}, "vibrations": {"method": "r²SCAN+rVV10, harmonic, with imaginary wavenumbers written as negative", "moving_atoms": "H3O2", "zero_point_energy_less_the_reactants_eV": 0.1, "wavenumbers_per_cm": [3769, 3670, 2842, 1597, 1296, 958, 884, 604, 520, 468, 367, 312, 216, 94, 76]}, "positions_Å": "Si69 18.17 -0.76 14.41; Si74 19.37 1.90 14.90; O77 18.20 0.77 14.95; O115 13.28 0.32 15.18; H125 14.15 0.82 15.24; O126 15.39 1.74 15.69; H127 15.08 1.84 16.60; H128 16.25 1.30 15.70"}, "run_times": ["r²SCAN+rVV10 relaxation, with the learned potential PET-MAD choosing the steps, 6 runs (109 to 128 atoms): 52 to 77 s each on 16 vCPUs (AMD EPYC).", "r²SCAN+rVV10 single point, with a search for lower electronic states, 10 runs (109 to 128 atoms): 72 to 112 s each on 16 vCPUs (AMD EPYC, Intel Xeon).", "r²SCAN+rVV10 relaxation of a molecule in the DFT code, with the learned potential PET-MAD choosing the steps, 2 runs (3 to 19 atoms): 14 to 57 s each on 8 vCPUs (AMD EPYC).", "r²SCAN+rVV10 single point of a molecule in the DFT code, with a search for lower electronic states, 2 runs (3 to 19 atoms): 15 to 63 s each on 8 vCPUs (AMD EPYC).", "search for the step's paths with the learned potential PET-MAD and D3(BJ) (128 atoms): 9,402 s on 32 vCPUs (AMD EPYC).", "r²SCAN+rVV10 search for saddles and their ends in the DFT code, with the learned potential PET-MAD choosing the steps (128 atoms): 1,317 s on 16 vCPUs (AMD EPYC).", "anneals by molecular dynamics, and relaxations with a learned potential, and not DFT (109 atoms): 44 s on one shared H100.", "rev-vdW-DF2 single point of a molecule in the DFT code, with a search for lower electronic states, 2 runs (3 to 19 atoms): 9 to 59 s each on 8 vCPUs (AMD EPYC).", "optB88-vdW single point of a molecule in the DFT code, with a search for lower electronic states, 2 runs (3 to 19 atoms): 16 to 45 s each on 8 vCPUs (AMD EPYC).", "HSE06-D3(BJ) single point of a molecule in the DFT code, with a search for lower electronic states (3 atoms): 10 s on 8 vCPUs (AMD EPYC).", "ωB97M-V single point of a molecule in the DFT code, with a search for lower electronic states (3 atoms): 44 s on 8 vCPUs (AMD EPYC).", "HSE06-D3(BJ) single point of a molecule in the DFT code, with a search for lower electronic states (19 atoms): 13 s on one H200.", "ωB97M-V single point of a molecule in the DFT code, with a search for lower electronic states (19 atoms): 16 s on one H100.", "rev-vdW-DF2 single point, with a search for lower electronic states (125 atoms): 61 s on 16 vCPUs (AMD EPYC).", "optB88-vdW single point, with a search for lower electronic states (125 atoms): 50 s on 16 vCPUs (AMD EPYC).", "HSE06-D3(BJ) single point, with a search for lower electronic states (125 atoms): 13 s on one H200.", "ωB97M-V single point, with a search for lower electronic states (125 atoms): 33 s on one H100.", "rev-vdW-DF2 single points on 3 structures in the DFT code, with a search for lower electronic states (128 atoms): 140 s on 16 vCPUs (AMD EPYC).", "optB88-vdW single points on 3 structures in the DFT code, with a search for lower electronic states (128 atoms): 145 s on 16 vCPUs (AMD EPYC).", "HSE06-D3(BJ) single points on 3 structures in the DFT code, with a search for lower electronic states (128 atoms): 52 s on one H100.", "ωB97M-V single points on 3 structures in the DFT code, with a search for lower electronic states (128 atoms): 83 s on one H200.", "r²SCAN+rVV10 force constants by finite differences in the DFT code, 9 runs (109 to 128 atoms): 155 to 923 s each on 16 vCPUs (AMD EPYC).", "r²SCAN+rVV10 force constants by finite differences in the DFT code, 2 runs (3 to 19 atoms): 57 to 1,117 s each on 8 vCPUs (AMD EPYC)."]}